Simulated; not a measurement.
{"material": "ZrO2 with Si on 12.5% of the cation sites, with the dopants in quasi-random arrangement 2, stress-free", "series": ["ZrO2 with 4 Si on cation sites, in a cell of 32 formula units, stress-free: the dopants' arrangement changes", "ZrO2 with n Si on cation sites, in a cell of 32 formula units, with the dopants in quasi-random arrangement 2, stress-free: the number n changes", "ZrO2 with 4 X on cation sites, in a cell of 32 formula units, with the dopants in quasi-random arrangement 2, stress-free: the element X changes"], "method": "Plane-wave PAW DFT in our DFT code, with static nuclei, in a neutral periodic cell of 32 formula units, Zr28Si4O64. Structures were searched with the learned potential PET-MAD, which also proposed the steps, and relaxed on r²SCAN+rVV10's forces at the k-point (¼, ¼, ¼). Values in r²SCAN, PBEsol and LDA are each relaxed again in that functional, on its own lattice, and HSE06's are single points on the r²SCAN+rVV10 structures. Energies, gaps and charges are taken on four k-points that include Γ, after a search for lower electronic states, which also tries spin in the main method, and in the others if the gap is narrow. A gap is between the last filled and the first empty level there, a defect's included. The smooth cutoff is centred at 570 eV, or 510 eV in HSE06. The cell's edges are free and its angles held. The polar phase's long axis is a, its polar and spacer layers alternate along b, and its polar axis is c. Space groups are those of the pure oxides. The starting state was tested for a plateau by relaxing its atoms further, towards 0.001 eV/Å, and then its cell if they moved, and any fall of over 0.5 meV per formula unit was kept. The reversed states and any minimum on a route weren't tested so. The cations are in one fixed quasi-random arrangement. Coordinations are Hoppe's effective ones, with their weighted bond lengths. The dopants' and vacancies' sites aren't searched again in the reversed state, so it can differ in energy. Uniform reversal is a climbing elastic band on which the rows of anions along c are held in step, as is the ions' net shift along a and b. The atoms are otherwise free. A barrier is its top over the starting state. That top wasn't tested for a second unstable direction, so a lower way may lie beside it. The polarisation is half the charge that a reversal moves along c, by Berry phases. Those phases, and the images' and the reversed state's energies, are at (¼, ¼, ¼). The steepest slope is the field along c at which the band's own path would run downhill throughout. Nothing is relaxed in a field, so it only estimates the intrinsic coercive field. Real films switch by nuclei and moving walls, at lower fields. The free path holds no atoms, and its barrier depends on the cell's size. It was searched with PET-MAD, on which its way between the saddles rests. The other methods have only the saddle that is highest in the main one.", "known_errors": ["The checks against measurements give mean differences, for r²SCAN+rVV10 unless another method is named. Our marks were set beforehand. A value's is in brackets, and changes between compositions or stresses have to be within 50% of their size, with 80% going the right way.", "The polarisation by the tetragonal route, against spontaneous ones inferred from Y-doped HfO2 films: 12% off on 3 values (mark 20%). This met our marks.", "That polarisation, against √3 times the remanent one of (111) HfO2 films with Ce, Y or Zr: 2.1 times as large on 5 values (mark 20%); the changes are 46% off; 2 of 2 go the right way. This missed our marks. A remanent value counts only the part of a film that is polar and switches.", "The steepest slope of a uniform reversal's energy against its polarisation, on the route where it's least, against the coercive fields along c of (111) HfO2 films with Ce, Y or Zr: 7.7 times as large on 5 values (mark 50%). This missed our marks. Films switch by nuclei and moving walls.", "Barriers have no measured values. Other dopants weren't checked, nor the effects of vacancies or strain.", "VASP's r²SCAN+rVV10 differs by 4% on 22 barriers (of 74 meV per formula unit on average).", "In undoped crystals, on 24 barriers (of 106 meV per formula unit on average), the differences from the RPA are 5% for r²SCAN+rVV10, 7% for r²SCAN, 5% for PBEsol, 9% for LDA and 12% for HSE06.", "The free path is searched twice, the second time harder, and the lower sound one is kept. ", "Our DFT code warns that the Berry phases' mesh is coarse, but 2×2×4 k-points changed 15 polarisations by 0.3% at most.", "Another quasi-random arrangement of the dopants changed 48 uniform barriers by 11% on average, and 37 meV per formula unit at most."], "doubts": ["Some of these results are doubtful; see the notes after them."], "starting_state": {"r²SCAN+rVV10": {"a_b_c_A": [5.292, 5.031, 5.064], "volume_per_cation_site_A3": 33.71, "by_element": {"Si": {"coordination": 4.4, "bond_A": 1.7, "bader_charge_e": 3.31}, "Zr": {"coordination": 6.3, "bond_A": 2.127, "bader_charge_e": 2.69}, "O": {"coordination": 2.7, "bond_A": 2.024, "bader_charge_e": -1.38}}, "mean_anion_shifts_from_fluorite_A": {"tetragonal_along_a": 0.396, "polar_along_c": 0.173, "antipolar_along_c": 0.246}}, "gap_eV": {"r²SCAN+rVV10": 4.32, "HSE06": 5.45}}, "uniform_reversal": {"by the tetragonal structure": {"motion": "The threefold oxygens go back through their fluorite sites, and the same layers end polar.", "no_band_to_a_reversed_state": "In r²SCAN+rVV10 the reversed state relaxed to a structure nearer to the tetragonal phase. It ended 0.32 Å rms from the pure tetragonal phase, with 2 atoms over 0.7 Å from its sites, and 13% of the way to the antipolar phase.", "barrier_to_the_tetragonal_phase_meV_per_formula_unit": {"r²SCAN+rVV10": 11.5, "HSE06": 15.5}, "r²SCAN+rVV10": {"tetragonal_minimum": "yes", "anions'_mean_travel_against_the_cations_A": 0.221, "effective_charge_of_an_anion_over_that_travel_e": -1.92, "images": {"charge_switched_uC_per_cm2": [0.0, 3.9, 6.7, 16.1, 24.0, 32.9, 40.2], "energy_meV_per_formula_unit": [0.0, 8.7, 11.6, 11.0, -5.3, -41.4, -53.5], "largest_force_left_eV_per_A": 0.05}}, "top": {"r²SCAN+rVV10": {"a_b_c_A": [5.272, 5.029, 5.055], "volume_per_cation_site_A3": 33.51, "by_element": {"Si": {"coordination": 4.6, "bond_A": 1.727, "bader_charge_e": 3.3}, "Zr": {"coordination": 6.1, "bond_A": 2.12, "bader_charge_e": 2.69}, "O": {"coordination": 2.7, "bond_A": 2.025, "bader_charge_e": -1.38}}, "mean_anion_shifts_from_fluorite_A": {"tetragonal_along_a": 0.378, "polar_along_c": 0.131, "antipolar_along_c": 0.17}}, "gap_eV": {"r²SCAN+rVV10": 4.3, "HSE06": 5.43}}}, "with the layers changing roles": {"motion": "The spacer layers turn polar as the polar ones turn into spacers. Halfway is the Pbcn structure, or the tetragonal one where the antipolar shift vanishes.", "no_band_to_a_reversed_state": "In r²SCAN+rVV10 the reversed state relaxed to a structure nearer to the tetragonal phase. It ended 0.29 Å rms from the pure tetragonal phase, with 2 atoms over 0.7 Å from its sites, and 12% of the way to the polar phase."}, "across the cation planes": {"motion": "The threefold oxygens go on through a plane of cations, by the Pbcm structure. That moves charge the opposite way to the other two routes.", "barrier_meV_per_formula_unit": {"r²SCAN+rVV10": 204.0, "PBEsol": 195.5, "LDA": 178.4, "HSE06": 233.1}, "polarisation_uC_per_cm2": {"r²SCAN+rVV10": 88.8, "PBEsol": 88.1, "LDA": 88.2}, "steepest_slope_as_a_field_there_and_back_MV_per_cm": {"LDA": [19.3, 21.8]}, "reversed_state's_energy_meV_per_formula_unit": {"r²SCAN+rVV10": 7.9, "PBEsol": 3.7, "LDA": 1.4}, "no_field": "In r²SCAN+rVV10 and PBEsol the band takes another way, or is too irregular for one.", "r²SCAN+rVV10": {"anions'_mean_travel_against_the_cations_A": 0.922, "effective_charge_of_an_anion_over_that_travel_e": -2.03, "images": {"charge_switched_uC_per_cm2": [0.0, 2.1, 9.1, 19.7, 31.6, 45.0, 58.5, 70.8, 86.1, 101.0, 115.0, 128.7, 140.3, 152.1, 163.3, 168.5, 177.6], "energy_meV_per_formula_unit": [0.0, 25.1, 20.0, 52.8, 111.4, 164.4, 187.0, 196.0, 203.8, 201.1, 183.8, 152.4, 103.3, 48.7, 17.5, 22.8, 7.9], "largest_force_left_eV_per_A": 0.07}}, "top": {"r²SCAN+rVV10": {"a_b_c_A": [5.296, 4.895, 5.083], "volume_per_cation_site_A3": 32.94, "by_element": {"Si": {"coordination": 4.1, "bond_A": 1.691, "bader_charge_e": 3.29}, "Zr": {"coordination": 6.1, "bond_A": 2.127, "bader_charge_e": 2.67}, "O": {"coordination": 2.6, "bond_A": 2.019, "bader_charge_e": -1.37}}, "mean_anion_shifts_from_fluorite_A": {"tetragonal_along_a": 0.38, "polar_along_c": 0.623, "antipolar_along_c": 0.617}}, "gap_eV": {"r²SCAN+rVV10": 4.19, "HSE06": 5.27}}}}, "lowest_free_path_found": {"search": "PET-MAD relaxed 2 paths, towards 1 reversed state. The one that was kept, by its r²SCAN+rVV10 top, began as the route across the cation planes, taken by single rows of oxygen. It has 9 high summits in PET-MAD, of which r²SCAN+rVV10 refined 2.", "barrier_meV_per_formula_unit": {"r²SCAN+rVV10": 61.7, "HSE06": 69.3}, "PET-MAD": {"deepest_well_on_the_way_under_both_polar_states_meV_per_formula_unit": 47}, "r²SCAN+rVV10": {"barrier_eV_per_cell": 1.97, "barrier_over_the_lowest_uniform_one": 0.3, "rows_of_oxygen_at_the_top": {"under a fifth of the way": 0, "on their way": 3, "over four fifths of the way": 5}}, "top": {"r²SCAN+rVV10": {"a_b_c_A": [5.245, 4.979, 5.126], "volume_per_cation_site_A3": 33.47, "by_element": {"Si": {"coordination": 4.2, "bond_A": 1.687, "bader_charge_e": 3.29}, "Zr": {"coordination": 6.5, "bond_A": 2.135, "bader_charge_e": 2.68}, "O": {"coordination": 2.7, "bond_A": 2.024, "bader_charge_e": -1.38}}, "mean_anion_shifts_from_fluorite_A": {"tetragonal_along_a": 0.251, "polar_along_c": 0.83, "antipolar_along_c": 0.842}}, "gap_eV": {"r²SCAN+rVV10": 3.91, "HSE06": 5.04}}}, "r²SCAN+rVV10_structure_at_the_top_across_the_cation_planes": {"cell_A": [[10.591, 0.0, 0.0], [0.0, 9.789, 0.0], [0.0, 0.0, 10.166]], "fractional_positions": {"Si": "0.0661 0.0010 0.9822; 0.9306 0.2411 0.2354; 0.2532 0.0092 0.6912; 0.1650 0.4689 0.2188", "Zr": "0.0352 0.0149 0.4753; 0.9766 0.2360 0.7315; 0.0135 0.5073 0.9445; 0.0126 0.5077 0.4963; 0.9887 0.7343 0.2327; 0.9980 0.7579 0.7154; 0.2322 0.0052 0.2275; 0.2529 0.2237 0.9554; 0.2674 0.2444 0.4800; 0.2316 0.5081 0.7195; 0.2731 0.7200 0.9901; 0.2785 0.7282 0.4572; 0.5101 0.0127 0.9674; 0.5161 0.0193 0.4555; 0.4814 0.2490 0.2135; 0.4813 0.2450 0.7178; 0.5199 0.5078 0.9648; 0.5192 0.5187 0.4851; 0.4880 0.7287 0.2195; 0.4810 0.7484 0.7284; 0.7278 0.0114 0.2202; 0.7341 0.0212 0.7231; 0.7596 0.2364 0.9612; 0.7685 0.2486 0.4824; 0.7400 0.5271 0.2111; 0.7353 0.5196 0.7207; 0.7779 0.7586 0.9683; 0.7694 0.7433 0.4651", "O": "0.1162 0.1219 0.0916; 0.1371 0.1519 0.3574; 0.1493 0.1438 0.6175; 0.0936 0.1137 0.8604; 0.0371 0.3662 0.2199; 0.1904 0.4247 0.5176; 0.0421 0.4411 0.7273; 0.1874 0.4101 0.9290; 0.1330 0.5892 0.1026; 0.1295 0.5895 0.3336; 0.1281 0.6604 0.5875; 0.1270 0.6662 0.8476; 0.0563 0.9152 0.2266; 0.2025 0.9139 0.4268; 0.0990 0.9256 0.6725; 0.1939 0.9081 0.9907; 0.3685 0.1109 0.0897; 0.3783 0.1134 0.3376; 0.3704 0.0861 0.5892; 0.3374 0.0849 0.8238; 0.2836 0.3672 0.2183; 0.4485 0.3291 0.4721; 0.3070 0.3223 0.7082; 0.4345 0.3210 0.9427; 0.3966 0.5979 0.0920; 0.3945 0.5992 0.3524; 0.3760 0.6076 0.6012; 0.3709 0.6031 0.8460; 0.3053 0.8094 0.2151; 0.4497 0.8312 0.4663; 0.3140 0.8539 0.7011; 0.4385 0.8279 0.9611; 0.6157 0.1600 0.0936; 0.6268 0.1649 0.3385; 0.6214 0.1485 0.5902; 0.6107 0.1557 0.8444; 0.5671 0.4278 0.1908; 0.6993 0.4367 0.5006; 0.5517 0.4355 0.7190; 0.7022 0.4316 0.9618; 0.6377 0.6647 0.0885; 0.6345 0.6451 0.3421; 0.6276 0.6710 0.5970; 0.6287 0.6600 0.8461; 0.5499 0.9294 0.2107; 0.6981 0.9330 0.4353; 0.5594 0.9307 0.7385; 0.6931 0.9406 0.9864; 0.8656 0.1501 0.1164; 0.8935 0.1208 0.3477; 0.8795 0.0930 0.5985; 0.8561 0.1060 0.8467; 0.8105 0.3425 0.2715; 0.9512 0.3203 0.5121; 0.7939 0.3225 0.7129; 0.9358 0.3287 0.9313; 0.8882 0.6094 0.0927; 0.8790 0.5976 0.3528; 0.8763 0.6170 0.6035; 0.8776 0.6197 0.8465; 0.8123 0.8249 0.2197; 0.9487 0.8280 0.4638; 0.8185 0.8412 0.7367; 0.9553 0.8841 0.9732"}}, "notes_on_the_results": {"doubts": ["The cell that is listed as the polar phase is strongly distorted, and lies 28% of the way to the tetragonal phase. The other energies count from it.", "In r²SCAN, the reversed state of the route across the cation planes relaxed to a structure nearer to the tetragonal phase. It ended 0.41 Å rms from the pure tetragonal phase, with 8 atoms over 0.7 Å from its sites, and 25% of the way to the monoclinic phase.", "r²SCAN+rVV10 found no saddle near the free path's top, which was only relaxed across PET-MAD's path, and wasn't relaxed in other functionals.", "The free path's top lies at 3.11 eV a cell in PET-MAD and 1.98 in r²SCAN+rVV10, where an atom has moved 0.81 Å from the path. So the search is a poor guide here, and it wasn't tested that this saddle still joins the two states."]}, "run_times": ["tighter r²SCAN+rVV10 relaxations of the phases in our DFT code, 4 runs (96 atoms): 53 to 119 s each on 8 vCPUs (AMD EPYC, Intel Xeon).", "one route's r²SCAN+rVV10 relaxations and elastic bands in our DFT code, with starts and steps from PET-MAD, 3 runs (96 atoms): 477 to 1,941 s each on 8 vCPUs (Intel Xeon).", "a search for paths with PET-MAD, and its r²SCAN+rVV10 saddles in our DFT code, 2 runs (96 atoms): 781 to 1,005 s each on 16 vCPUs (AMD EPYC, Intel Xeon).", "r²SCAN+rVV10 single points in our DFT code, with a search for lower electronic states and Bader charges (96 atoms): 1,491 s on 8 vCPUs (Intel Xeon).", "the phases, bands and saddle relaxed again in r²SCAN, in our DFT code, with steps from PET-MAD (96 atoms): 292 s on 8 vCPUs (AMD EPYC).", "tighter r²SCAN relaxations of the phases in our DFT code (96 atoms): 252 s on 8 vCPUs (Intel Xeon).", "r²SCAN single points in our DFT code, with a search for lower electronic states (96 atoms): 479 s on 8 vCPUs (Intel Xeon).", "the phases, bands and saddle relaxed again in PBEsol, in our DFT code, with steps from PET-MAD (96 atoms): 902 s on 8 vCPUs (Intel Xeon).", "tighter PBEsol relaxations of the phases in our DFT code (96 atoms): 167 s on 8 vCPUs (Intel Xeon).", "PBEsol single points in our DFT code, with a search for lower electronic states (96 atoms): 313 s on 8 vCPUs (Intel Xeon).", "the phases, bands and saddle relaxed again in LDA, in our DFT code, with steps from PET-MAD (96 atoms): 7,442 s on 8 vCPUs (Intel Xeon).", "tighter LDA relaxations of the phases in our DFT code (96 atoms): 176 s on 8 vCPUs (AMD EPYC).", "LDA single points in our DFT code, with a search for lower electronic states (96 atoms): 143 s on 8 vCPUs (Intel Xeon).", "HSE06 single points in our DFT code, with a search for lower electronic states (96 atoms): 1,350 s on 16 vCPUs (AMD EPYC 9R45).", "r²SCAN+rVV10 single points in our DFT code, with a search for lower electronic states and Berry phases (96 atoms): 2,913 s on 8 vCPUs (Intel Xeon).", "PBEsol single points in our DFT code, with a search for lower electronic states and Berry phases (96 atoms): 215 s on 8 vCPUs (Intel Xeon).", "LDA single points in our DFT code, with a search for lower electronic states and Berry phases (96 atoms): 299 s on 8 vCPUs (Intel Xeon)."]}